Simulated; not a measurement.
{"formula": "Ca2YSbO6", "space_group": "Pc", "property": "Pockels effect", "method": {"name": "r²SCAN perturbation theory for χ⁽²⁾, the Raman tensors, the Born charges and the vibrations at Γ, in a clamped cell at 0 K and at low optical frequency", "program": "The DFT code, with our own scripts for combining those by Veithen, Gonze and Ghosez's formula", "known_error": "In our tests on ten bulk crystals with gaps over 1.5 eV in r²SCAN, a main entry was typically 16% from the measured one and 0.6 to 1.3 times it, but three or four times off against films of AlN and GaN, and other entries were rougher."}, "notes": ["r is in Voigt's notation, with x along a, y along b and z normal to both. Symmetry gives the entries that aren't listed, and all change sign in the inverted crystal.", "Each largest value is over all polarisations of the light and directions of the field. The field's sense, which isn't given, is the one that makes r positive, and its parts' signs follow that.", "A field E changes the refractive index n by −n³rE/2.", "The electrons' and the ions' parts are given for the six largest entries only.", "The values leave out spin–orbit coupling.", "The remaining notes are on the crystal's structure and ground state.", "The gap in r²SCAN is typically 20 to 30% too narrow, by our tests."], "values": {"largest_r_pm_per_V": 3.53, "largest_n3r_pm_per_V": 25.3, "largest_n3r_over_the_permittivity_along_the_field_pm_per_V": 0.89, "of_the_largest_r": {"light_polarised": "along b", "field": "at θ = 23° from z and φ = 180° from x", "electrons_part_pm_per_V": 0.39, "ions_part_pm_per_V": 3.14, "clamped_permittivity_along_the_field": 35.2, "vibrations_that_give_most": [{"frequency_cm-1": 70, "part_pm_per_V": 3.21, "kinetic_energy": "47% on O, 35% on Y and 14% on Sb"}]}, "of_the_largest_n3r_over_the_permittivity": {"light_polarised": "at θ = 75° from z and φ = 180° from x", "field": "at θ = 85° from z and φ = 0° from x", "refractive_index": 1.925, "r_pm_per_V": 2.0, "electrons_part_pm_per_V": 0.43, "ions_part_pm_per_V": 1.57, "clamped_permittivity_along_the_field": 16.0, "vibrations_that_give_most": [{"frequency_cm-1": 199, "part_pm_per_V": 0.49, "kinetic_energy": "46% on Y, 28% on O, 15% on Sb and 11% on Ca"}, {"frequency_cm-1": 70, "part_pm_per_V": 0.39, "kinetic_energy": "47% on O, 35% on Y and 14% on Sb"}]}, "r_pm_per_V": {"r23": -3.24, "r11": -1.91, "r13": 1.54, "r21": 1.39, "r42": -1.13, "r31": 0.95, "r51": 0.8, "r62": 0.56, "r53": 0.39, "r33": -0.12}, "electrons_parts_pm_per_V": {"r23": -0.34, "r11": -0.35, "r13": 0.25, "r21": 0.19, "r42": -0.35, "r31": 0.15}, "ions_parts_pm_per_V": {"r23": -2.9, "r11": -1.56, "r13": 1.29, "r21": 1.21, "r42": -0.78, "r31": 0.8}, "refractive_indices_for_light_polarised": {"at θ = 9° from z and φ = 180° from x": 1.894, "along b": 1.928, "at θ = 81° from z and φ = 0° from x": 1.931}}, "structure": {"cell": {"a": 5.541, "b": 5.836, "c": 9.735, "beta": 124.14}, "sites": [["Ca", "2a", 0, 0.198, 0], ["Ca", "2a", 0.2304, 0.245, 0.7466], ["Y", "2a", 0.4531, 0.3133, 0.4886], ["Sb", "2a", 0.7325, 0.2456, 0.2478], ["O", "2a", 0.0873, 0.0751, 0.3083], ["O", "2a", 0.393, 0.4288, 0.1975], ["O", "2a", 0.5012, 0.046, 0.6716], ["O", "2a", 0.6217, 0.318, 0.0194], ["O", "2a", 0.8208, 0.1857, 0.4749], ["O", "2a", 0.9948, 0.4793, 0.8285]], "relaxed_in": "r²SCAN", "starting_structure": "a guess, made by putting other elements into another crystal's structure, and relaxing or resizing it with learned potentials"}, "ground_state": {"method": "r²SCAN", "program": "dft", "energy_above_hull_meV_per_atom": 13, "magnetic_order": "none"}, "notes_on_the_results": {"notes": ["The electrons' response keeps r²SCAN's own gap, which is about 4.8 eV on its k-mesh, though a mesh can miss the band edges. The cell is clamped, as above its acoustic resonances, so the part that a piezoelectric strain adds is left out.", "An assumed error of 0.06 eV/Å² in the force constants could change the largest r by about 0.41 pm/V.", "The product n³r is largest for about the same light and field as r.", "The remaining notes are on the crystal's structure and ground state.", "The crystal lies 13 meV per atom above another structure of this formula, one from our own calculations in space group P2_1/c."]}, "run_times": {"this_property": ["r²SCAN DFPT Raman tensors and χ⁽²⁾ with their ground state (20 atoms, 18 k-points, 32-point k-mesh for the density and further k-points of its own for the field's response): 2.0 min on 16 vCPUs (Intel Xeon).", "r²SCAN DFPT Γ-point phonons, permittivity and Born charges with their ground state (20 atoms, 36 k-points, further k-points of its own for the field's response): 1.7 min on 16 vCPUs (Intel Xeon).", "Together these used 59 vCPU-minutes."]}}